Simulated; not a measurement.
{"formula": "C24H38Br2NiO2P2", "space_group": "P-1", "property": "spin–orbit splittings at the band edges", "method": {"name": "r²SCAN with spin–orbit coupling", "program": "dft", "known_error": "In our tests on 11 semiconductors with no atom heavier than tellurium, r²SCAN's split-off energies were typically 5% under the measured ones (in Carrier and Wei, arXiv:cond-mat/0403409), while its gaps are usually too narrow, and its spin splittings have had only one test against measurement (Sakano et al., arXiv:1205.3005)."}, "notes": ["The bands, and so the gap, were made self-consistent with spin–orbit coupling, with no atom moved.", "The crystal has an inversion, which with time reversal keeps every level twofold, so no band's spins are split.", "Coordinates of k are in the reciprocal axes of the conventional cell."], "caution": "The crystal's structure or ground state is in some doubt; see the notes after the results.", "structure": {"cell": {"a": 8.089, "b": 8.588, "c": 10.797, "alpha": 108.75, "beta": 94.29, "gamma": 114.22}, "sites": [["Ni", "1a", 0, 0, 0], ["H", "2i", -0.0081, 0.852, 0.3406], ["H", "2i", 0.0941, 0.4135, 0.8826], ["H", "2i", 0.1099, 0.7222, 0.0785], ["H", "2i", 0.1263, 0.6538, 0.215], ["H", "2i", 0.1171, 0.7407, 0.4567], ["H", "2i", 0.1952, 0.7659, 0.8602], ["H", "2i", 0.2627, 0.159, 0.3881], ["H", "2i", 0.2789, 0.5452, 0.3965], ["H", "2i", 0.2774, 0.2244, 0.6405], ["H", "2i", 0.3211, 0.0643, 0.2379], ["H", "2i", 0.336, 0.9864, 0.3695], ["H", "2i", 0.341, 0.3444, 0.8966], ["H", "2i", 0.3632, 0.5763, 0.8015], ["H", "2i", 0.3823, 0.0811, 0.6446], ["H", "2i", 0.4058, 0.4669, 0.5714], ["H", "2i", 0.386, 0.6908, 0.0517], ["H", "2i", 0.441, 0.1669, 1.0096], ["H", "2i", 0.4961, 0.0673, 0.8576], ["H", "2i", 0.5151, 0.3243, 0.7207], ["C", "2i", 0.0474, 0.6996, 0.1613], ["C", "2i", 0.0541, 0.8776, 0.2578], ["C", "2i", 0.1507, 0.7665, 0.6616], ["C", "2i", 0.1747, 0.7058, 0.5315], ["C", "2i", 0.2168, 0.7197, 0.7596], ["C", "2i", 0.255, 0.0316, 0.317], ["C", "2i", 0.2655, 0.5972, 0.4989], ["C", "2i", 0.3087, 0.6116, 0.7256], ["C", "2i", 0.3347, 0.2108, 0.8381], ["C", "2i", 0.3334, 0.5503, 0.5961], ["C", "2i", 0.3777, 0.2088, 0.7023], ["C", "2i", 0.479, 0.1859, 0.9188], ["P", "2i", 0.0909, 0.0444, 0.8204], ["O", "2i", 0.0523, 0.8671, 0.6834], ["Br", "2i", 0.1982, 0.3065, 0.1273]], "relaxed_in": "r²SCAN+rVV10", "starting_structure": "a measured one from the Crystallography Open Database"}, "values": {"r²SCAN_gap_without_the_coupling_eV": 1.95, "r²SCAN_gap_with_the_coupling_eV": 1.92, "valence_top_at": "zone-boundary point k = (0, 0.5, 0)", "conduction_bottom_at": "zone-boundary point k = (0, 0.5, 0)", "valence_spin_splitting_meV": 0, "valence_spin_splitting_coefficient_α_eV_Å": 0, "conduction_spin_splitting_meV": 0, "conduction_spin_splitting_coefficient_α_eV_Å": 0}, "ground_state": {"method": "r²SCAN+rVV10", "program": "dft", "energy_above_hull_meV_per_atom": 111, "magnetic_order": "none"}, "notes_on_the_results": {"notes": ["Without the coupling, neither edge is a threefold level that lies clear of the other bands, so no split-off energy is given.", "The remaining notes are on the crystal's structure and ground state.", "Its volume ends 5% smaller than in the measured structure from which it began. The calculation leaves out thermal and zero-point expansion.", "In our tests on crystals of molecules, so narrow a gap in r²SCAN+rVV10 was typically 40 to 50% narrower than HSE06's."]}, "run_times": {"this_property": ["r²SCAN single point, 2 runs (69 atoms): 9 s (18 k-points) and 29 s (72 k-points) on 16 vCPUs (Intel Xeon).", "r²SCAN single point with band energies, 3 runs (69 atoms, 18 k-points): from 21 s (bands at 96 k-points) to 28 s (bands at 38 k-points) on 16 vCPUs, summing to 74 s.", "r²SCAN+SOC single point with band energies (69 atoms, 18 k-points, with a search for the band edges over many further k-points): 35 s on 16 vCPUs (Intel Xeon).", "Together these used 39 vCPU-minutes."]}}